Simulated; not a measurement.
{"material": "amorphous SiO₂/largely crystalline HfO₂ with an oxide layer of 75% Zr and 25% Sr", "family": "dipole layers between amorphous silica and largely crystalline hafnia", "design": {"dopant": "Sr", "codopant": "Zr", "share": 75}, "added_cations_1e14_per_cm2": {"Sr": 1.81, "Zr": 5.44}, "method": "Learned potentials made this structure. NEP89 quenched the two films, and PET-MAD relaxed them, and then, with every mass set to 25 u, melted the middle of the stack at 5000 K, held it at 3200 K for 4.5 ps, cooled it to 1400 K in 9 ps and then to 100 K, and relaxed it. r²SCAN at 500 eV (PAW, Γ point, dipole correction) then relaxed it for up to 12 steps, towards 0.12 eV/Å. Atoms tagged 0 stayed where the potentials put them, and those tagged 2 moved as one body. The undoped stacks' and crystalline oxides' values were calculated beforehand in the DFT code, with the same PAW files. A threshold shift is the vacuum step of a blank, which is the same stack with a layer of HfO₂, less this stack's.", "check_against_measurements": "This method missed its check: for six elements, differences between mean shifts were 0.32 V off, where 0.25 was allowed and predicting no change gives 0.44. That supports a large change's direction, and not its size. The other quantities are unchecked. Measured with Sr alone, in other stacks: the most negative of five caps of unknown dose (Kirsch et al., Applied Physics Letters, 2008), whose shifts were 0.25 to 0.6 V in size (Sivasubramani et al., VLSI Symposium 2007). No measured shift was compared for Zr.", "limits": "There is no silicon channel, gate metal or fixed charge, and the layer was put at the interface by hand. The potentials have no explicit long-range electrostatics. PET-MAD's energies favour large dipoles more than r²SCAN's do, so it probably exaggerates differences between layers. The slab's free faces can set its gap. The melt's height is fixed by an assumed volume for each oxide, which the added thickness mostly repeats.", "note": "This is one small glass. Its step scatters from glass to glass by 0.6 to 1.2 V, depending on the layer, so only the mean of many is a prediction. A state's shares are as the DFT code divides it among the atoms, and another division would give other shares.", "zero_of_the_shifts": "The blank only adds HfO₂ to HfO₂, which should shift nothing, yet its vacuum step lies 0.26 ± 0.05 V from that of the stack with no layer, for an unknown cause. So the zero of these shifts is unsure by about that much, and those from the blank were mostly more negative than the measured ones.", "threshold_shift_of_all_cells_V": {"mean": -0.429, "standard_error": 0.064, "cells": 127, "mean_from_the_stack_with_no_layer": -0.161}, "r2SCAN": {"vacuum_step_hafnia_less_silica_eV": -1.726, "slab_gap_eV": 3.624, "highest_filled_state_shares": {"O": 0.94, "Si": 0.04, "Hf": 0.0, "Zr": 0.0, "Sr": 0.02}, "lowest_empty_state_shares": {"O": 0.38, "Si": 0.0, "Hf": 0.4, "Zr": 0.21, "Sr": 0.0}, "threshold_shift_V": 0.992, "largest_force_left_eV_per_angstrom": 0.089, "dopants": {"Sr": {"effective_coordination_number": 4.94, "oxygen_bond_angstrom": 2.525, "share_of_its_oxygens_on_Si": 0.55, "share_of_its_oxygens_on_Hf": 0.55}, "Zr": {"effective_coordination_number": 5.06, "oxygen_bond_angstrom": 2.069, "share_of_its_oxygens_on_Si": 0.46, "share_of_its_oxygens_on_Hf": 0.64}}, "Si_O_Si_bridges": 39, "oxygens_on_one_Si": 18, "O_O_bonds": 0}, "structure_from_the_learned_potentials": {"cell_angstrom": [10.5, 10.5, 29.0], "elements": "O O Si O O O O O O O Si O O O Si Si O O Si Si O O Si Si O O Si O Si Si O Si Si Si Si Si O Si Si O Si O Si O O O O O Si O O O O O O Si O O O O O O O Si O O Si O O O O O O Hf Hf Hf O O O Hf O O O O O Hf O O O Hf Hf Hf O O O Hf O O O O O Hf O O O O O O O Hf O O O O Hf O Hf O O Hf Hf O O O Hf O O O O O Hf O Hf Hf Hf Hf O Hf O O O Hf O Hf O O Zr Zr O O O Sr O O O O O Zr O Zr Zr Zr Sr O O O", "tags": "1010001011010010111101101000001110001111111110101111000010000010000101112211222121112211111212222121121221212212111112122111222222211112111222211111111111111111111111", "positions_angstrom": [[8.514, 8.768, 10.037], [10.096, 2.97, 6.099], [4.815, 7.318, 10.859], [10.276, 7.886, 8.222], [8.275, 9.634, 7.579], [0.673, 5.413, 7.341], [6.779, 3.855, 10.974], [6.567, 9.819, 5.434], [0.62, 5.893, 9.653], [5.292, 8.224, 12.135], [7.968, 6.648, 6.448], [1.186, 9.414, 14.666], [10.433, 0.871, 7.644], [6.603, 4.826, 8.44], [4.987, 8.216, 13.766], [10.237, 1.318, 6.089], [5.594, 2.064, 12.498], [0.597, 2.801, 13.432], [0.244, 4.187, 12.704], [2.933, 4.88, 11.601], [8.426, 7.992, 5.592], [3.622, 6.328, 11.374], [6.715, 3.233, 12.486], [3.906, 7.888, 7.998], [4.256, 8.192, 9.592], [9.047, 0.356, 5.464], [1.273, 0.52, 8.474], [5.052, 3.951, 6.618], [8.095, 9.594, 5.966], [8.754, 8.41, 8.531], [6.148, 6.417, 10.54], [8.176, 1.862, 14.539], [3.113, 2.569, 9.716], [2.573, 0.771, 5.935], [4.541, 2.48, 7.069], [5.128, 10.182, 6.099], [0.357, 8.177, 11.664], [3.994, 2.238, 12.491], [0.912, 9.675, 11.261], [3.436, 7.821, 14.039], [6.985, 5.128, 9.978], [6.288, 3.943, 16.635], [2.208, 5.378, 16.007], [2.816, 4.116, 10.163], [2.009, 5.636, 17.652], [2.347, 10.496, 7.37], [9.054, 0.489, 14.455], [4.578, 6.407, 7.849], [9.964, 4.705, 9.818], [3.445, 1.728, 11.046], [8.563, 5.525, 10.15], [10.261, 3.876, 11.169], [7.896, 7.128, 8.017], [5.435, 1.147, 6.781], [3.135, 2.264, 6.273], [9.962, 4.317, 7.061], [4.28, 2.353, 18.325], [4.354, 2.448, 8.676], [2.32, 7.533, 7.759], [6.473, 6.124, 6.091], [8.878, 5.3, 6.338], [1.109, 0.936, 5.254], [8.084, 2.573, 13.062], [0.96, 6.769, 8.234], [9.624, 3.639, 8.508], [4.681, 8.892, 6.984], [5.628, 5.337, 7.242], [1.784, 1.948, 9.063], [3.78, 10.468, 5.175], [0.145, 0.411, 11.956], [9.964, 4.926, 17.388], [1.168, 9.938, 9.675], [5.799, 5.73, 21.814], [7.054, 2.228, 23.396], [7.994, 4.12, 17.552], [5.888, 2.096, 19.61], [8.522, 5.732, 22.001], [5.8, 2.229, 21.814], [5.762, 0.479, 23.77], [9.921, 9.642, 15.733], [5.76, 7.485, 23.77], [1.79, 4.147, 19.816], [4.536, 0.305, 19.928], [1.561, 5.216, 12.435], [0.507, 3.981, 23.762], [9.638, 7.48, 22.289], [8.84, 2.95, 15.655], [0.032, 7.417, 19.807], [6.312, 4.42, 13.511], [3.081, 0.657, 18.416], [8.422, 0.354, 18.528], [7.056, 9.227, 23.396], [6.689, 1.545, 15.062], [3.274, 2.231, 22.01], [5.803, 9.225, 21.812], [9.637, 3.98, 22.288], [0.508, 0.48, 23.763], [9.799, 4.048, 20.121], [8.524, 9.229, 22.002], [7.05, 3.708, 19.32], [7.111, 0.523, 20.15], [4.386, 7.483, 22.3], [5.783, 8.675, 17.644], [8.204, 7.478, 23.819], [2.949, 3.98, 23.822], [5.133, 7.488, 20.181], [5.761, 3.983, 23.771], [10.252, 10.026, 17.82], [8.202, 3.98, 23.814], [1.799, 9.229, 23.396], [9.432, 2.262, 18.147], [0.507, 7.48, 23.763], [1.685, 2.32, 17.998], [9.694, 7.901, 14.228], [5.919, 5.602, 19.71], [4.635, 3.975, 20.221], [0.453, 2.28, 19.703], [0.55, 5.724, 21.806], [9.774, 0.51, 20.15], [1.8, 5.728, 23.394], [7.056, 5.73, 23.395], [7.546, 6.055, 18.58], [9.583, 7.759, 16.751], [5.413, 9.557, 14.534], [9.637, 0.481, 22.29], [3.272, 9.233, 22.01], [2.948, 0.481, 23.825], [3.273, 5.732, 22.008], [0.547, 2.228, 21.808], [8.203, 0.479, 23.817], [4.388, 0.481, 22.301], [1.733, 0.674, 19.97], [0.371, 5.517, 19.24], [0.675, 9.381, 19.548], [5.971, 9.266, 19.704], [4.389, 3.983, 22.299], [6.668, 1.218, 17.854], [5.949, 0.098, 16.149], [4.604, 5.655, 18.278], [0.549, 9.226, 21.808], [8.52, 2.229, 22.002], [1.801, 2.23, 23.394], [2.946, 7.48, 23.823], [9.701, 6.241, 15.319], [9.775, 5.158, 13.59], [3.785, 5.455, 15.688], [0.276, 2.706, 16.436], [3.348, 4.12, 18.563], [2.345, 9.174, 18.514], [5.919, 7.102, 14.503], [1.326, 6.528, 15.258], [3.548, 8.034, 16.778], [7.923, 9.795, 16.586], [7.909, 8.835, 19.117], [4.033, 0.055, 16.781], [2.218, 9.601, 12.286], [1.633, 3.932, 15.684], [1.271, 0.849, 13.587], [0.68, 0.995, 15.681], [5.799, 5.205, 15.2], [1.499, 7.922, 13.41], [7.664, 7.743, 17.382], [8.435, 7.652, 11.961], [3.171, 1.479, 13.625], [3.754, 3.869, 12.561], [7.781, 5.924, 16.001]]}, "structure_after_r2SCAN": {"cell_angstrom": [10.5, 10.5, 29.0], "elements": "O O Si O O O O O O O Si O O O Si Si O O Si Si O O Si Si O O Si O Si Si O Si Si Si Si Si O Si Si O Si O Si O O O O O Si O O O O O O Si O O O O O O O Si O O Si O O O O O O Hf Hf Hf O O O Hf O O O O O Hf O O O Hf Hf Hf O O O Hf O O O O O Hf O O O O O O O Hf O O O O Hf O Hf O O Hf Hf O O O Hf O O O O O Hf O Hf Hf Hf Hf O Hf O O O Hf O Hf O O Zr Zr O O O Sr O O O O O Zr O Zr Zr Zr Sr O O O", "tags": "1010001011010010111101101000001110001111111110101111000010000010000101112211222121112211111212222121121221212212111112122111222222211112111222211111111111111111111111", "positions_angstrom": [[8.525, 8.764, 10.037], [10.096, 2.97, 6.099], [4.875, 7.347, 10.793], [10.276, 7.886, 8.222], [8.275, 9.634, 7.579], [0.673, 5.413, 7.341], [6.792, 3.825, 10.855], [6.567, 9.819, 5.434], [0.645, 5.892, 9.654], [5.389, 8.322, 11.981], [7.968, 6.648, 6.448], [1.301, 9.443, 14.509], [10.433, 0.871, 7.644], [6.603, 4.826, 8.44], [5.154, 8.334, 13.607], [10.237, 1.318, 6.089], [5.68, 2.079, 12.432], [0.633, 2.884, 13.544], [0.314, 4.224, 12.676], [3.016, 4.911, 11.556], [8.426, 7.992, 5.592], [3.672, 6.383, 11.356], [6.803, 3.243, 12.368], [3.906, 7.888, 7.998], [4.274, 8.224, 9.562], [9.047, 0.356, 5.464], [1.273, 0.52, 8.474], [5.052, 3.951, 6.618], [8.095, 9.594, 5.966], [8.754, 8.41, 8.531], [6.188, 6.42, 10.506], [8.342, 1.976, 14.353], [3.116, 2.582, 9.704], [2.573, 0.771, 5.935], [4.541, 2.48, 7.069], [5.128, 10.182, 6.099], [0.44, 8.223, 11.633], [4.092, 2.291, 12.454], [0.964, 9.719, 11.206], [3.606, 7.969, 13.926], [7.027, 5.137, 9.947], [6.457, 4.051, 16.439], [2.375, 5.54, 15.785], [2.861, 4.146, 10.127], [2.162, 5.889, 17.411], [2.347, 10.496, 7.37], [9.286, 0.651, 14.329], [4.578, 6.407, 7.849], [10.002, 4.692, 9.813], [3.455, 1.772, 11.053], [8.606, 5.513, 10.158], [10.355, 3.85, 11.151], [7.896, 7.128, 8.017], [5.435, 1.147, 6.781], [3.135, 2.264, 6.273], [9.962, 4.317, 7.061], [4.386, 2.524, 18.022], [4.354, 2.448, 8.676], [2.32, 7.533, 7.759], [6.473, 6.124, 6.091], [8.878, 5.3, 6.338], [1.109, 0.936, 5.254], [8.22, 2.621, 12.853], [0.96, 6.769, 8.234], [9.624, 3.639, 8.508], [4.681, 8.892, 6.984], [5.628, 5.337, 7.242], [1.779, 1.944, 9.083], [3.78, 10.468, 5.175], [0.24, 0.485, 11.888], [10.132, 5.062, 17.095], [1.176, 9.903, 9.619], [5.916, 5.914, 21.522], [7.171, 2.412, 23.103], [8.168, 4.22, 17.35], [5.983, 2.26, 19.332], [8.639, 5.916, 21.708], [5.917, 2.413, 21.521], [5.879, 0.663, 23.478], [10.042, 9.712, 15.57], [5.877, 7.669, 23.477], [1.918, 4.337, 19.53], [4.637, 0.494, 19.639], [1.649, 5.218, 12.398], [0.624, 4.165, 23.469], [9.755, 7.664, 21.996], [8.967, 3.108, 15.427], [0.153, 7.595, 19.578], [6.463, 4.469, 13.371], [3.165, 0.848, 18.107], [8.534, 0.506, 18.29], [7.173, 9.411, 23.103], [6.863, 1.646, 14.867], [3.391, 2.415, 21.717], [5.919, 9.409, 21.52], [9.753, 4.164, 21.995], [0.625, 0.664, 23.47], [9.912, 4.237, 19.805], [8.641, 9.413, 21.709], [7.173, 3.851, 19.088], [7.222, 0.705, 19.901], [4.503, 7.667, 22.007], [5.913, 8.835, 17.386], [8.32, 7.662, 23.526], [3.065, 4.164, 23.529], [5.227, 7.656, 19.886], [5.877, 4.167, 23.478], [10.349, 10.15, 17.612], [8.318, 4.164, 23.522], [1.916, 9.413, 23.103], [9.556, 2.405, 17.844], [0.623, 7.664, 23.47], [1.789, 2.507, 17.725], [9.702, 8.032, 14.154], [6.049, 5.76, 19.432], [4.74, 4.148, 19.924], [0.563, 2.46, 19.396], [0.667, 5.908, 21.513], [9.893, 0.697, 19.879], [1.917, 5.912, 23.102], [7.172, 5.914, 23.103], [7.722, 6.202, 18.394], [9.73, 7.848, 16.654], [5.612, 9.694, 14.297], [9.754, 0.665, 21.997], [3.389, 9.417, 21.717], [3.064, 0.665, 23.532], [3.389, 5.916, 21.716], [0.664, 2.412, 21.515], [8.32, 0.663, 23.524], [4.505, 0.665, 22.008], [1.853, 0.866, 19.688], [0.505, 5.71, 18.972], [0.81, 9.551, 19.308], [6.066, 9.445, 19.432], [4.505, 4.167, 22.006], [6.783, 1.355, 17.608], [6.078, 0.214, 15.937], [4.774, 5.804, 17.966], [0.666, 9.41, 21.515], [8.637, 2.414, 21.709], [1.918, 2.414, 23.101], [3.063, 7.664, 23.53], [9.797, 6.35, 15.196], [9.84, 5.248, 13.478], [3.943, 5.669, 15.456], [0.443, 2.826, 16.055], [3.464, 4.287, 18.267], [2.466, 9.339, 18.279], [6.118, 7.215, 14.285], [1.433, 6.614, 15.01], [3.698, 8.139, 16.632], [8.049, 9.897, 16.358], [7.995, 8.998, 18.899], [4.157, 0.171, 16.537], [2.324, 9.676, 12.16], [1.932, 4.04, 15.549], [1.408, 0.86, 13.501], [0.942, 1.027, 15.588], [5.948, 5.321, 15.031], [1.686, 7.957, 13.267], [7.789, 7.871, 17.179], [8.472, 7.633, 11.956], [3.272, 1.568, 13.615], [3.878, 3.927, 12.504], [7.881, 6.064, 15.829]]}, "run_times": ["melt and quench of 2 cells with the learned potential PET-MAD, 64 runs (166 atoms): 2,000 to 5,212 s each on 4 vCPUs (AMD EPYC, Intel Xeon).", "r²SCAN relaxation, 128 runs (166 atoms): 101 to 847 s each on 16 vCPUs (AMD EPYC, Intel Xeon).", "HSE06 single point, 4 runs (166 atoms): 490 to 643 s each on 16 vCPUs (AMD EPYC)."]}